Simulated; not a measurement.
{"formula": "Ca2GaGe", "space_group": "P2_1/m", "property": "plasma frequency and Fermi velocity", "method": {"name": "r²SCAN", "program": "The DFT code and BoltzTraP2 26.3.1", "known_error": "In our tests on 28 metals, its plasma frequencies missed the measured ones by 13% in the median and were mostly too high, most of all in the magnets Fe and FeSn, at 1.7 and 2.6 times the measured."}, "notes": ["BoltzTraP2 interpolated the bands from 720 irreducible k-points. The sums over the Fermi surface are at 300 K, without spin–orbit coupling. The plasma frequency is Drude's, unscreened. All electrons are taken to have one mean free path λ, which isn't calculated. Correlations that make electrons heavier are left out."], "caution": "The crystal's structure or ground state is in some doubt; see the notes after the results.", "values": {"plasma_frequency_eV": 2.57, "rms_fermi_velocity_1e5_m_per_s": 4.19, "resistivity_times_mean_free_path_1e-16_ohm_m2": 33.3, "lowest_plasma_frequency_eV": 1.6, "highest_plasma_frequency_eV": 3.27, "resistivity_times_mean_free_path_along_best_axis_1e-16_ohm_m2": 22.8, "resistivity_times_mean_free_path_along_worst_axis_1e-16_ohm_m2": 66.1}, "structure": {"cell": {"a": 5.946, "b": 4.128, "c": 8.67, "beta": 107.35}, "sites": [["Ca", "2e", 0.2055, 0.25, 0.4277], ["Ca", "2e", 0.7129, 0.25, 0.9324], ["Ga", "2e", 0.6403, 0.25, 0.2852], ["Ge", "2e", 0.1487, 0.25, 0.7849]], "relaxed_in": "r²SCAN", "starting_structure": "a calculated one from the Alexandria database"}, "ground_state": {"method": "r²SCAN", "program": "dft", "energy_above_hull_meV_per_atom": 12, "magnetic_order": "none"}, "notes_on_the_results": {"notes": ["The plasma frequency is 3.27 eV at 18° from the normal to the ab plane, 2.54 along b and 1.60 at 18° from a, with a root mean square of 2.57. On their own k-mesh, these sums have 0.36 states per eV and atom at the Fermi level.", "The resistivity times λ is 22.8 × 10⁻¹⁶ Ω m² at 18° from the normal to the ab plane, 32.3 along b and 66.1 at 18° from a, with a harmonic mean of 33.3.", "The remaining notes are on the crystal's structure and ground state.", "The crystal lies 12 meV per atom above another structure of this formula, one built by analogy with a form of Ca₂GaSi, in space group Amm2."]}, "run_times": {"this_property": ["r²SCAN single point with band energies, 5 runs (8 atoms, 240 k-points): from 12 s (bands at 112 k-points) to 27 s (bands at 320 k-points) on 16 vCPUs (AMD EPYC), summing to 98 s.", "BoltzTraP2, band interpolation and Boltzmann transport, 3 runs (8 atoms, 4 bands): from 4 s (112 irreducible k-points) to 4 s (720 irreducible k-points) on 4 vCPUs (AMD EPYC), summing to 12 s.", "Together these used 27 vCPU-minutes."]}}